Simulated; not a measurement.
{"formula": "La3Pt4Au2", "space_group": "C2/m", "property": "plasma frequency and Fermi velocity", "method": {"name": "r²SCAN", "program": "The DFT code and BoltzTraP2 26.3.1", "known_error": "In our tests on 28 metals, its plasma frequencies missed the measured ones by 13% in the median and were mostly too high, most of all in the magnets Fe and FeSn, at 1.7 and 2.6 times the measured."}, "notes": ["BoltzTraP2 interpolated the bands from 765 irreducible k-points. The sums over the Fermi surface are at 300 K, without spin–orbit coupling. The plasma frequency is Drude's, unscreened. All electrons are taken to have one mean free path λ, which isn't calculated. Correlations that make electrons heavier are left out."], "structure": {"cell": {"a": 11.794, "b": 4.245, "c": 9.26, "beta": 115.88}, "sites": [["La", "2a", 0, 0, 0], ["La", "4i", 0.3556, 0, 0.3095], ["Pt", "4i", 0.0683, 0, 0.4178], ["Pt", "4i", 0.2956, 0, 0.9494], ["Au", "4i", 0.3525, 0, 0.6943]], "relaxed_in": "r²SCAN", "starting_structure": "a calculated one from the Alexandria database"}, "values": {"plasma_frequency_eV": 3.2, "rms_fermi_velocity_1e5_m_per_s": 4.43, "resistivity_times_mean_free_path_1e-16_ohm_m2": 22.9, "lowest_plasma_frequency_eV": 2.5, "highest_plasma_frequency_eV": 3.52, "resistivity_times_mean_free_path_along_best_axis_1e-16_ohm_m2": 19.0, "resistivity_times_mean_free_path_along_worst_axis_1e-16_ohm_m2": 38.7}, "ground_state": {"method": "r²SCAN", "program": "dft", "energy_above_hull_meV_per_atom": 59, "magnetic_order": "none"}, "notes_on_the_results": {"notes": ["The plasma frequency is 3.52 eV along b, 3.47 at 14° from [10−1] and 2.50 along [101], with a root mean square of 3.20. On their own k-mesh, these sums have 0.46 states per eV and atom at the Fermi level.", "The resistivity times λ is 19.0 × 10⁻¹⁶ Ω m² at 15° from [10−1], 19.2 along b and 38.7 along [101], with a harmonic mean of 22.9."]}, "run_times": {"this_property": ["r²SCAN single point with band energies, 5 runs (9 atoms, 240 k-points): from 14 s to 72 s (both of those: bands at 320 k-points) on 16 vCPUs, summing to 3.1 min.", "BoltzTraP2, band interpolation and Boltzmann transport, 3 runs (9 atoms, 7 bands): from 4 s (125 irreducible k-points) to 6 s (765 irreducible k-points) on 4 vCPUs (AMD EPYC), summing to 14 s.", "Together these used 51 vCPU-minutes."]}}